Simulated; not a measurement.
{"formula": "K2MnI2Br2", "space_group": "C2/m", "property": "refractive index and optical absorption", "method": {"name": "r²SCAN+U+rVV10 by independent particles, moved to HSE06's gap, without excitons, local fields, phonons or spin–orbit coupling", "program": "dft", "known_error": "We have no test on magnets, and in our tests on 54 other crystals with direct gaps over 1.2 eV, it missed the refractive index measured below the gap by 3% on average."}, "notes": ["In a magnet one shift for all transitions is crude, and those within an ion's own shell, which colour many such crystals, are missing. If p, d or f levels of I form a band edge, spin–orbit coupling mixes them, which can brighten a weak or forbidden transition, though not one that parity forbids, and can shrink the spread between polarisations.", "Spin–orbit coupling, which is left out, narrows the band gap by an estimated 0.13 eV, and may move the onsets by as much.", "The onsets share the error of HSE06's gap. We have no test on such salts of divalent manganese, and in our tests on ten ionic halides without moments, to which it gave 4 to 6 eV, HSE06 was 1.1 to 2.6 eV narrower than the measured band gap.", "The remaining notes are on the crystal's structure and ground state.", "In our tests on five chlorides and bromides, the gap in r²SCAN with a U was up to 1.5 eV too narrow.", "With spin–orbit coupling a gap in r²SCAN+U+rVV10 is usually too narrow, so it needn't be nearer the real one than the gap without.", "r²SCAN+U+rVV10 can choose the wrong magnetic order, or give one to a crystal that really has none."], "structure": {"cell": {"a": 16.08, "b": 4.369, "c": 8.055, "beta": 119.77}, "sites": [["K", "4i", 0.153, 0, 0.6133], ["Mn", "2a", 0, 0, 0], ["I", "4i", 0.4747, 0, 0.2286], ["Br", "4i", 0.1823, 0, 0.2353]], "relaxed_in": "r²SCAN+U+rVV10 (U = 1.7 eV on Mn)", "starting_structure": "a calculated one from the Alexandria database"}, "values": {"refractive_index_at_long_wavelengths": 1.84, "electronic_permittivity": 3.4, "refractive_index_at_589_nm": 1.89, "refractive_index_at_589_nm_by_polarisation": {"nearly perpendicular to the bc plane": 1.87, "at 4° from c": 1.9, "along b": 1.91}, "birefringence_at_long_wavelengths": 0.038, "birefringence_at_589_nm": 0.047, "abbe_number": 25, "onset_of_direct_absorption_at_1_per_μm_eV": 4.56, "onset_above_band_gap_eV": 0.39, "onset_of_direct_absorption_at_10_per_μm_eV": 4.86, "direct_absorption_at_589_nm_per_μm": 0, "efficiency_of_an_ideal_solar_cell_0.5_μm_thick_by_direct_absorption_percent": 0.0}, "ground_state": {"method": "r²SCAN+U+rVV10", "program": "dft", "energy_above_hull_meV_per_atom": 52, "magnetic_order": "antiferromagnetic"}, "notes_on_the_results": {"notes": ["Every transition is moved up by 0.63 eV, which makes the least direct gap 4.30 eV, as in HSE06. The band gap in HSE06 is 4.17 eV, and without phonons nothing is absorbed between the two.", "The transition across r²SCAN+U+rVV10's least direct gap is forbidden or nearly so: its Kane energy 2|p|²/m is under 0.01 eV. The first transition at that point whose mean Kane energy is 1 eV or more lies 1.46 eV higher.", "Some polarisation reaches 1 per μm at 4.55 eV, and at 4.76 eV all of them do, a spread of 0.22 eV. The first polarisation lies at 14° from b and the last perpendicular to the bc plane, 89° apart.", "Up to 11 eV, the mean ε₂, smoothed by 0.1 eV, has peaks of 2.6 at 5.8 eV, 5.1 at 7.4 eV and 5.1 at 8.5 eV."]}, "run_times": {"this_property": ["HSE06 single point with band energies (14 atoms, 18 k-points, bands at 7 k-points, spin-polarised): 69 s on 16 vCPUs (Intel Xeon).", "r²SCAN+U+rVV10 single point with independent-particle optics (14 atoms, 96 k-points, 48-point k-mesh for the optics, 175 bands, k·p interpolation between the k-points, spin-polarised): 2.4 min on 16 vCPUs (Intel Xeon).", "r²SCAN+U+rVV10 single point with independent-particle optics (14 atoms, 96 k-points, 1 k-point for the optics, 50 empty bands, spin-polarised): 66 s on 16 vCPUs (Intel Xeon).", "Together these used 75 vCPU-minutes."]}}